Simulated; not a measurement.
{"formula": "NdOCl", "space_group": "P4/nmm", "property": "electric field gradients and quadrupole couplings", "method": {"name": "r²SCAN", "program": "our DFT code", "known_error": "In our tests on 74 crystals, 83 quadrupole couplings of various elements lay typically 10% from the measured ones, and within 25% four times in five, though small ones can be far off."}, "notes": ["The gradients are for atoms at rest. Vzz is the tensor's principal value of largest size. A coupling is the size of eQVzz/h, for the isotope's tabulated quadrupole moment Q (Stone, IAEA, INDC(NDS)-0833, 2021).", "Any hyperfine field from the 4f moments of Nd is left out.", "The remaining notes are on the crystal's structure and ground state.", "Nd is calculated as trivalent, with its 4f electrons held in the core, so their moment and levels are left out. Its PAW file is pslibrary's, regenerated with an added f projector that was set by agreement with VASP.", "The gap in r²SCAN is usually too narrow, but the 4f levels that are left out, above all Pr's and Tb's, can really lie inside a wide gap, and make the real one narrower still."], "values": {"sites": {"Nd": {"Vzz_1e21_V_per_m2": null}, "O": {"Vzz_1e21_V_per_m2": 0.132, "asymmetry": 0.0, "isotope": "17O", "quadrupole_coupling_size_MHz": 0.082, "highest_NQR_line_MHz": 0.025}, "Cl": {"Vzz_1e21_V_per_m2": -0.36, "asymmetry": 0.0, "Vzz_axis": "along c (towards a neighbouring Nd)", "isotope": "35Cl", "quadrupole_coupling_size_MHz": 0.705, "highest_NQR_line_MHz": 0.352}}}, "structure": {"origin_choice": 2, "cell": {"a": 4.051, "c": 6.805}, "sites": [["Nd", "2c", 0.25, 0.25, 0.1739], ["O", "2a", 0.75, 0.25, 0], ["Cl", "2c", 0.25, 0.25, 0.6284]], "relaxed_in": "r²SCAN", "starting_structure": "a measured one from the Crystallography Open Database"}, "ground_state": {"method": "r²SCAN", "program": "our DFT code", "energy_above_hull_meV_per_atom": 0, "magnetic_order_without_4f_moments": "none"}, "notes_on_the_results": {"notes": ["In 10²¹ V/m², Vzz comes out as +6.76 (asymmetry 0.00) at Nd. That isn't given as a value, since the 4f electrons are frozen as a round shell, which leaves out their own gradient.", "By Löwdin's projections, Cl's p orbital along the axis of Vzz holds 1.83 electrons, and the two across it 1.84 each on average. These counts move charge from anions to cations, so they compare only between sites with like neighbours, and to about 0.03 electron. In our tests an imbalance of under 0.2 electron followed the gradient poorly."]}, "run_times": {"this_property": ["Our DFT code, r²SCAN single point with electric field gradients (6 atoms, 384 k-points): 4 s on 4 vCPUs (AMD EPYC).", "Our DFT code, r²SCAN single point (6 atoms, 384 k-points): 6 s on 4 vCPUs (AMD EPYC).", "Together these used 40 vCPU-seconds."]}}